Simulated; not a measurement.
{"formula": "C15H18ClNO2", "space_group": "P-1", "property": "relaxed structure and formation energy", "method": {"name": "r²SCAN+rVV10", "program": "dft", "known_error": "On molecular and organic crystals with hydrogen in our tests, none with a Hubbard U, it put 14 formation energies 0.1 eV per atom below their measured enthalpies, and made volumes 5% too small, on average. Its competing phases and elements may have used any of our builds. Put on one zero, their energies agreed within 0.13 meV per atom in nine of ten, but about one magnetic run in fifty ended in another state."}, "notes": ["The hull is built from a list of measured and predicted phases of these elements, in the same method. Most of those were relaxed by a learned potential and then loosely by DFT, which in a few left the potential's cell as it was.", "The formation energy leaves out zero-point energy, which matters with so much hydrogen, and in our tests those of compounds rich in N–H bonds lay 0.06 to 0.19 eV per atom below their measured enthalpies.", "The cohesive energy is relative to free atoms, and not to free molecules.", "An organic compound can lie far above the hull and still keep, since its bonds change only over high barriers.", "The groups are judged by their atoms' distances, and leave out bonds to metals.", "A label such as C1 counts that element's sites, in the structure's order.", "The formation energy is relative to graphite, H₂ molecules, O₂ molecules, N₂ molecules and Cl₂ molecules.", "Our list of phases has no other structure of this formula, so none was compared.", "In a crystal of molecules, the gap in r²SCAN+rVV10 was typically 35 to 45% narrower than by G₀W₀ in our tests."], "values": {"formation_energy_eV_per_atom": -0.206, "energy_above_hull_meV_per_atom": 168, "cohesive_energy_eV_per_atom": 4.79, "band_gap_eV": 3.53, "gap_is_direct": true, "least_direct_gap_eV": 3.53, "density_g_per_cm3": 1.42, "volume_Å3_per_atom": 8.85, "magnetic_order": "none", "covalent_groups_of_non_metals_per_formula_unit": {"C15H18ClNO2": 1}, "dimensions_of_bonding": 0, "is_polar": false, "nearest_neighbours_Å": {"H–N": 1.02, "C–H": 1.08, "C–O": 1.22, "C–N": 1.37, "C–C": 1.38, "C–Cl": 1.74}, "neighbours": {"C1, C5, C7 and C12": "1 H at 1.08 Å and 2 C at 1.38 to 1.40 Å (C–C–C 119 to 121°)", "C2, C6, C9, C11, C13 and C14": "2 H at 1.09 to 1.10 Å (106 to 108° apart) and 2 C at 1.51 to 1.54 Å (C–C–C 103 to 113°)", "C3": "1 O at 1.22 Å and 2 C at 1.51 Å", "C4": "2 C at 1.39 Å (121° apart) and 1 Cl at 1.74 Å", "C8": "1 H at 1.10 Å and 3 C (1 at 1.51, 1 at 1.52 and 1 at 1.53 Å)", "C10": "1 N at 1.39 Å and 2 C at 1.40 Å", "C15": "1 O at 1.23 Å, 1 N at 1.37 Å and 1 C at 1.51 Å", "H1, H2, H3, H4, H5, H6, H7, H8, H9, H10, H11, H12, H13, H14, H16, H17 and H18": "1 C at 1.08 to 1.10 Å", "H15": "1 N at 1.02 Å, facing 1 O at 1.96 Å (N–H···O 160°)", "O1 and O2": "1 C at 1.22 to 1.23 Å", "N": "1 H at 1.02 Å and 2 C at 1.37 and 1.39 Å (C–N–C 129°)", "Cl": "1 C at 1.74 Å"}, "lowest_mixture_of_other_formulas": [{"formula": "CH4", "space_group": "I-43m", "share_of_atoms": 0.338, "formation_energy_eV_per_atom": -0.258, "structure_is_from": "the Materials Project"}, {"formula": "C", "share_of_atoms": 0.338}, {"formula": "H2O", "space_group": "R-3", "share_of_atoms": 0.162, "formation_energy_eV_per_atom": -1.067, "structure_is_from": "the Materials Project"}, {"formula": "NH4Cl", "space_group": "P-43m", "share_of_atoms": 0.162, "formation_energy_eV_per_atom": -0.706, "structure_is_from": "the Materials Project"}], "energy_above_that_mixture_meV_per_atom": 168}, "structure": {"cell": {"a": 5.296, "b": 8.656, "c": 14.479, "alpha": 80.94, "beta": 87.24, "gamma": 89.1}, "sites": [["C", "2i", 0.049, 0.4358, 0.1708], ["C", "2i", 0.0386, 0.0601, 0.6152], ["C", "2i", 0.0491, 0.0098, 0.7199], ["C", "2i", 0.074, 0.5592, 0.6676], ["C", "2i", 0.1188, 0.5176, 0.7619], ["C", "2i", 0.1362, 0.8801, 0.1381], ["C", "2i", 0.1366, 0.3519, 0.3612], ["C", "2i", 0.1828, 0.929, 0.2322], ["C", "2i", 0.2287, 0.8732, 0.3991], ["C", "2i", 0.2629, 0.3468, 0.1986], ["C", "2i", 0.293, 0.807, 0.3083], ["C", "2i", 0.3042, 0.3056, 0.2942], ["C", "2i", 0.3299, 0.7695, -0.0001], ["C", "2i", 0.3701, 0.8062, 0.0972], ["C", "2i", 0.4416, 0.3067, 0.0412], ["H", "2i", -0.0208, 0.7973, 0.1454], ["H", "2i", 0.0124, 0.4691, 0.0977], ["H", "2i", 0.0944, 0.9646, 0.5773], ["H", "2i", 0.077, 0.9833, 0.0898], ["H", "2i", 0.1795, 0.153, 0.5965], ["H", "2i", 0.1716, 0.3221, 0.435], ["H", "2i", 0.2417, 0.785, 0.4614], ["H", "2i", 0.1703, 0.6896, 0.002], ["H", "2i", 0.201, 0.694, 0.3106], ["H", "2i", 0.2834, 0.4482, 0.784], ["H", "2i", 0.3145, 0.0279, 0.2205], ["H", "2i", 0.2784, 0.875, 0.9522], ["H", "2i", 0.3593, 0.9677, 0.4049], ["H", "2i", 0.4189, 0.6979, 0.1428], ["H", "2i", 0.4114, 0.7675, 0.8328], ["H", "2i", 0.4711, 0.2374, 0.3155], ["H", "2i", 0.4954, 0.789, 0.2964], ["H", "2i", 0.5324, 0.884, 0.0954], ["O", "2i", 0.2214, 0.9354, 0.7588], ["O", "2i", 0.2754, 0.3733, 0.9935], ["N", "2i", 0.4413, 0.2936, 0.1366], ["Cl", "2i", 0.2783, 0.4938, 0.5837]], "relaxed_in": "r²SCAN+rVV10", "before_relaxation": {"source": "a measured one from the Crystallography Open Database", "space_group": "P-1", "cell": {"a": 5.59, "b": 8.885, "c": 14.648, "alpha": 80.91, "beta": 86.44, "gamma": 85.35}, "sites": [["C", "2i", 0.0462, 0.4274, 0.1693], ["C", "2i", 0.0494, 0.0526, 0.6208], ["C", "2i", 0.0587, 0.0154, 0.7235], ["C", "2i", 0.0715, 0.5576, 0.672], ["C", "2i", 0.1172, 0.5254, 0.7644], ["C", "2i", 0.1382, 0.8771, 0.1383], ["C", "2i", 0.1403, 0.3617, 0.3556], ["C", "2i", 0.1666, 0.9211, 0.2313], ["C", "2i", 0.201, 0.8723, 0.3956], ["C", "2i", 0.2576, 0.3448, 0.1968], ["C", "2i", 0.2785, 0.8112, 0.3062], ["C", "2i", 0.3026, 0.3133, 0.2899], ["C", "2i", 0.3397, 0.7707, 0.0006], ["C", "2i", 0.3644, 0.8047, 0.0971], ["C", "2i", 0.4373, 0.3008, 0.0413], ["H", "2i", 0.0131, 0.8062, 0.1438], ["H", "2i", 0.0146, 0.4509, 0.1069], ["H", "2i", 0.0749, 0.9606, 0.5925], ["H", "2i", 0.0857, 0.9677, 0.0962], ["H", "2i", 0.1708, 0.1219, 0.5955], ["H", "2i", 0.1728, 0.3402, 0.418], ["H", "2i", 0.1979, 0.7899, 0.4477], ["H", "2i", 0.2114, 0.7029, 0.0022], ["H", "2i", 0.2232, 0.7101, 0.3075], ["H", "2i", 0.2602, 0.4712, 0.7826], ["H", "2i", 0.2718, 0.0058, 0.2195], ["H", "2i", 0.2928, 0.8653, 0.961], ["H", "2i", 0.3091, 0.9461, 0.4077], ["H", "2i", 0.4106, 0.7102, 0.1369], ["H", "2i", 0.4405, 0.7567, 0.8402], ["H", "2i", 0.4449, 0.2586, 0.3084], ["H", "2i", 0.4521, 0.8053, 0.2971], ["H", "2i", 0.4926, 0.8726, 0.0956], ["O", "2i", 0.2238, 0.9408, 0.7629], ["O", "2i", 0.2726, 0.3644, 0.9953], ["N", "2i", 0.4341, 0.2905, 0.1345], ["Cl", "2i", 0.2774, 0.4941, 0.5889]]}}, "measured": ["Measured at an unlisted temperature: a = 5.590 Å, b = 8.885 Å, c = 14.648 Å, α = 80.91°, β = 86.44° and γ = 85.35° (Yu et al., Acta Crystallographica E, 2009; COD 2220459). The relaxed volume is 8.4% smaller. In the measured cell, the relaxed fractional coordinates put every atom but H within 0.17 Å of its measured place, and every H within 0.35 Å. A measured place of H is often rough, above all where it was found with X-rays, which hardly see H and put it too near the atom that it is bonded to."], "notes_on_the_results": {"notes": ["DFT reaches this structure both by itself and after a learned potential has taken the relaxation's first steps. No distortion of lower symmetry was looked for, except any that an order of spins or orbitals brings, so the crystal may be unstable against one.", "Its volume ends 8% smaller than in the measured structure from which it began. The calculation leaves out thermal and zero-point expansion.", "The strongest bonds, judged by their lengths, form separate C₁₅H₁₈O₂NCl groups, and the shortest contact between those is H–O at 1.96 Å. Between atoms other than H it is O–N at 2.94 Å.", "No moments survive from a start with parallel spins.", "The band gap is direct, at the zone-boundary point k = (0.5, 0, 0.5). Here k is in the reciprocal axes of the conventional cell."]}, "run_times": {"relaxation_and_ground_state": ["The learned potential PET-MAD, first guess at the structure, which DFT may not use (74 atoms): 79 s on 4 vCPUs (AMD EPYC).", "r²SCAN+rVV10 single point, 2 runs (74 atoms, 16 k-points, spin-polarised): 27 to 32 s each on 16 vCPUs.", "r²SCAN+rVV10 relaxation, 5 runs (74 atoms): from 10 s (20 k-points, 2 steps) to 87 s (16 k-points, 17 steps) on 16 vCPUs, summing to 2.8 min.", "r²SCAN+rVV10 single point with band energies, 2 runs (74 atoms, 20 k-points): 40 s (bands at 80 k-points) and 42 s (bands at 39 k-points) on 16 vCPUs (Intel Xeon).", "Together these used 87 vCPU-minutes."]}}